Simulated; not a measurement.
{"formula": "Zn2SnSiP4", "space_group": "I-4", "property": "point defect", "of": {"defect": "As on Si's site"}, "method": {"name": "r²SCAN supercell at one k-point, searched from several starting structures in PBEsol, corrected for its size, and set against HSE06's band edges", "program": "VASP 6.6.1, with our DFT code for the band edges and the permittivity, and pydefect 0.10.1 for the correction", "known_error": "Twenty donors' levels were 0.15 eV from measured ones on average, but the seven deeper than 0.1 eV were 0.4 off and the worst 1.4; formation energies were 0.5 eV off for Schottky and Frenkel pairs, nearly all in halides, and a like calculation of neutral oxygen vacancies was 0.8 eV off."}, "notes": ["Charges from +1 to −1 were calculated, in a supercell of 48 atoms whose images lie 10.3 Å apart. There, at one mean-value k-point, away from Γ, VASP relaxed ten defect structures with PBEsol, and then, with r²SCAN, the best at each charge that the defect held. A relaxation stops, often at its first step in the second functional, once it is predicted to gain under 4 meV more in the first or 8 meV in the second, and that gain is counted. One that runs out of steps may have up to 50 meV left. The size correction (after Kumagai and Oba) uses a static permittivity of 12.1.", "Only the nearest neighbours are listed, so longer bonds may be left out.", "The remaining notes are on the crystal's structure and ground state.", "The gap in r²SCAN is typically 20 to 30% too narrow, by our tests."], "caution": "Some of these results are doubtful; see the notes after them.", "values": {"host_band_gap_eV": 1.95, "stable_charges": [1, 0, -1], "transition_levels": [{"charges": "+1/0", "above_valence_band_eV": 1.3, "below_conduction_band_eV": 0.65}, {"charges": "0/-1", "above_valence_band_eV": 1.71, "below_conduction_band_eV": 0.24}], "formation_energy_with_fermi_level_at_valence_band_top_eV": {"+1": 0.2, "0": 1.5, "-1": 3.21}, "formation_energy_with_fermi_level_in_mid_gap_eV": 1.17, "growth_for_these_energies": {"favours_the_defect": "most", "chemical_potentials_from_elements_at_0_K_eV": {"As": -0.05, "Si": -0.62}, "in_equilibrium_with": ["the phases into which the crystal would decompose, in its place", "solid ZnSiP₂ from the Materials Project", "solid ZnSnP₂ from the Materials Project", "solid SnAs (structure by analogy)", "solid ZnP₂ from the Materials Project"]}, "unpaired_electrons": {"+1": 0, "0": 1, "-1": 0}, "capture_of_a_carrier": {"charge_before": 0, "captures": "hole", "zero_phonon_line_eV": 1.3, "relaxation_energy_eV": 0.2, "mean_phonon_energy_meV": 34, "huang_rhys_factor": 5.9, "classical_barrier_to_nonradiative_capture_eV": 1.53, "emission_peak_if_radiative_eV": 1.11, "emission_width_at_300_K_eV": 0.26}}, "structure": {"cell": {"a": 5.512, "c": 10.9}, "sites": [["Zn", "2a", 0, 0, 0], ["Zn", "2c", 0, 0.5, 0.25], ["Sn", "2b", 0, 0, 0.5], ["Si", "2d", 0, 0.5, 0.75], ["P", "8g", 0.2284, 0.2482, 0.8667]], "relaxed_in": "r²SCAN", "starting_structure": "a calculated one from the Open Quantum Materials Database"}, "ground_state": {"method": "r²SCAN", "program": "our DFT code", "energy_above_hull_meV_per_atom": 9, "magnetic_order": "none"}, "notes_on_the_results": {"notes": ["Aligned by the mean electrostatic potential, HSE06's valence-band top lies 0.30 eV below r²SCAN's, and its conduction-band bottom 0.17 eV above r²SCAN's, whose gap is 1.48 eV with the supercell's settings. These values leave out spin–orbit coupling, which narrows the ground state's gap by 0.02 eV. Unless it is said below, a deep level stays put while those edges move, so its depth changes by that edge's shift.", "At a charge of +1, it has 4 P at 2.34 Å, where Si had 4 P at 2.26 Å. At a charge of 0, with one unpaired electron and 79% of the atoms' spin on four P and one As, it has 4 P at 2.41 Å, where Si had 4 P at 2.26 Å. At a charge of −1, it has 4 P at 2.44 to 2.51 Å, where Si had 4 P at 2.26 Å.", "These energies put the crystal 9 meV per atom above its competing phases of other formulas, which is within the functional's error, so it is taken as level with them, which narrows the chemical potentials' range or fixes them.", "At a charge of 0 the defect can capture a hole from the valence-band top, which frees 1.30 eV. The atoms then move, by 1.5 amu^½ Å in mass-weighted distance, and give 0.20 eV to phonons, so the emission peaks at 1.11 eV. Of that relaxation, 0.03 eV is the correction for the cell's size, mostly for the ions' polarisation beyond it. The motion and its forces are only those within the cell. By the forces that set off that motion, the phonons' mean energy is 34 meV, and so the Huang–Rhys factor is 5.9. That makes the band 0.19 eV wide at half its height in the cold, and 0.26 eV at 300 K. The two states' parabolas cross 1.5 eV up, which is the classical barrier to capture without light. Any error in HSE06's gap passes into these energies. Stiff modes rule the phonons' mean energy, so the Huang–Rhys factor is a lower bound. In our tests in GaN, this method's emission peaks were 0.15 to 0.9 eV too low.", "These further numbers aren't settled. At a charge of 0 the search for a trapped electron found one that is bound by 0.67 eV, but only 20% of it lies on its leading atom. The distortion that traps the electron costs 0.22 eV, so that its light would peak at 1.06 eV."]}, "run_times": {"this_property": ["Our DFT code, r²SCAN single point (8 atoms, 4×4×4 k-mesh): 6 s on 4 vCPUs (Intel Xeon 6975P-C).", "Our DFT code, HSE06 single point with band energies (8 atoms, 5×5×5 k-mesh, bands at 6 k-points): 51 s on 16 vCPUs (AMD EPYC).", "Our DFT code, r²SCAN single point with band energies (8 atoms, 128 k-points, bands at 4 k-points): 5 s on 4 vCPUs (Intel Xeon 6975P-C).", "Our DFT code, r²SCAN DFPT Γ-point phonons, permittivity and Born charges with their ground state (8 atoms, 5×5×5 k-mesh, further k-points of its own for the field's response): 18 s on 16 vCPUs (AMD EPYC).", "pydefect, finite-size charge corrections, 16 runs: 2 to 3 s each on 4 vCPUs (AMD EPYC), summing to 39 s.", "Its runs, timed or not, include those on the perfect crystal, and any on an element, but not those behind its hull of competing phases."]}}